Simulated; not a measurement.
{"material": "amorphous Zn₃₀In₂₆Sn₂₃Ga₂₁ oxide", "family": "amorphous oxide semiconductors", "design": {"base": "In", "second": "Zn", "second_percent": 30, "third": "Ga", "third_percent": 21, "fourth": "Sn", "fourth_percent": 23}, "nominal_atomic_percent": {"Ga": 8.52, "In": 10.55, "O": 59.43, "Sn": 9.33, "Zn": 12.17}, "method": "One cell of this glass, which learned potentials quenched from the melt and DFT then relaxed. One cell's values scatter about the glass's. Springs kept the hot anions from pairing. So fast a quench leaves more disorder than a real glass has, and the composition may really crystallise or unmix. VASP then calculated the cells in r²SCAN+rVV10 at one k-point, without spin. A cell counts as relaxed if no force is over 0.15 eV/Å. A learned potential proposes how the ions follow a strain or a field, and directions in which it slides are pinned. That can leave one cell's modulus a fifth too high. The moduli are Voigt's averages, an upper bound. Neighbours are counted within 1.32 times the cation's usual distance to its three nearest anions, and their means are over the cations. The mean bond length averages each kind of bond's median. The formation energy is from the elements' crystals and molecules, whose runs had their own cutoff and k-meshes, with no correction. The electrons' responses are plain r²SCAN's. ε∞ is from our DFT code, by perturbation theory on a 3×3×3 mesh, with the cells as VASP had relaxed them. The ions' part of κ is VASP's, with Born charges from a finite field at one k-point. The spectrum is VASP's, of independent electrons on a 3×3×3 mesh, with the empty bands raised by HSE06's shift. Tauc's line is fitted where α is 30,000 to 200,000 per cm, and no gap is given where it ends well below the cells' lowest transitions. The index is at 633 nm, from our DFT code's ε∞, with that spectrum's dispersion.", "check_against_measurements": {"summary": "Against measurements on dense films and bulk glasses of oxides and oxynitrides, this method's mean error, and its root-mean-square error in a change, were: density 1% low and 5% (45 cases); Young's modulus 18% low and 21% (29 cases); index 1% high and 3% (34 cases); dielectric constant κ 3% low and 37% (76 cases); Tauc gap 13% low and 23% (31 cases, and 1 with no value). Over amorphous materials of all sorts, they were 1% high and 2% for 50 bond lengths, and 1% high and 13% for 53 coordination numbers. No formation energy or thermal conductivity was compared. Those cases had ε∞ from VASP's finite field at one k-point, so the index and κ with our DFT code's ε∞ haven't been compared with measurements.", "properties": {"density": {"bar": "met", "least_change_taken_as_resolved": "12%"}, "Young's modulus": {"bar": "missed, with an error in a change of 21% (23% among films), against a bar of 11% and 64% for predicting no change", "least_change_taken_as_resolved": "26%"}, "refractive index": {"bar": "missed, with an error in a change of 4.1% among films, against a bar of 3.5% and 19% for predicting no change", "least_change_taken_as_resolved": "7%"}, "dielectric constant κ": {"bar": "missed, with an error in a change of 37% (45% among films), against a bar of 15% and 90% for predicting no change", "least_change_taken_as_resolved": "57%"}, "mean bond length": {"bar": "missed, with an error in a change of 2.7% among films, against a bar of 2% and 22% for predicting no change", "least_change_taken_as_resolved": "4%"}, "mean coordination number": {"bar": "missed, with an error in a change of 13% (15% among films), against a bar of 10% and 69% for predicting no change", "least_change_taken_as_resolved": "17%"}}}, "atoms_in_the_cell": {"Ga": 9, "In": 11, "O": 61, "Sn": 9, "Zn": 13}, "density_g_per_cm3": 6.165, "youngs_modulus_gpa": 108.463, "mean_coordination": 5.024, "mean_bond_length_angstrom": 2.043, "formation_energy_ev_per_atom": -1.772, "static_dielectric_constant": 13.519, "refractive_index": 2.095, "bulk_modulus_gpa": 99.017, "shear_modulus_gpa": 41.165, "electronic_dielectric_constant": 4.175, "hse06_gap_between_levels_at_gamma_ev": 2.438, "failures": [], "structure_from_the_learned_potential": {"cubic_cell_side_angstrom": 10.915, "positions_angstrom": {"Ga": [[9.339, 2.61, 0.23], [7.417, 8.664, 7.543], [3.259, 8.361, 7.651], [6.536, 0.545, 7.588], [0.488, 7.597, 7.112], [6.607, 2.507, 5.503], [6.308, 1.721, 10.554], [7.565, 4.619, 9.411], [8.806, 7.975, 4.807]], "In": [[4.139, 8.176, 4.427], [2.804, 7.416, 1.614], [1.049, 9.303, 4.684], [7.971, 0.878, 2.258], [8.958, 5.513, 6.854], [4.713, 4.561, 0.725], [0.661, 8.292, 10.227], [1.119, 2.121, 5.441], [9.188, 10.625, 10.12], [5.229, 5.481, 6.949], [6.513, 7.011, 2.723]], "O": [[10.544, 2.141, 3.902], [4.657, 10.304, 4.155], [1.289, 4.449, 8.713], [9.413, 4.131, 8.367], [10.621, 7.564, 5.114], [4.505, 0.217, 0.973], [4.984, 9.182, 10.285], [9.92, 1.589, 9.664], [5.477, 1.26, 8.99], [8.149, 7.388, 6.409], [5.586, 2.684, 1.029], [10.189, 4.756, 5.343], [5.262, 1.338, 6.359], [5.501, 5.147, 2.628], [5.274, 3.848, 5.619], [4.216, 6.194, 5.19], [8.256, 10.297, 8.169], [7.773, 1.793, 6.856], [4.441, 2.729, 3.388], [3.763, 6.457, 10.866], [10.192, 6.749, 8.232], [7.224, 7.712, 9.054], [9.593, 8.783, 0.248], [1.689, 0.4, 4.287], [3.819, 4.261, 8.007], [0.804, 6.356, 0.101], [9.853, 0.916, 1.283], [8.6, 9.821, 5.106], [1.786, 7.635, 8.501], [2.096, 3.977, 5.141], [10.881, 3.668, 0.201], [2.166, 9.131, 0.509], [10.691, 9.813, 3.02], [7.604, 3.802, 4.395], [0.155, 10.052, 9.296], [7.378, 0.342, 0.259], [2.564, 1.329, 6.823], [2.766, 3.96, 0.309], [0.399, 9.536, 6.72], [6.318, 8.063, 4.539], [8.456, 3.042, 1.976], [5.929, 5.272, 10.083], [7.327, 9.82, 2.568], [10.771, 1.25, 6.964], [7.701, 2.936, 10.166], [6.703, 7.61, 0.738], [10.825, 5.07, 2.841], [8.595, 7.275, 3.122], [6.993, 1.181, 4.102], [2.558, 5.402, 2.86], [1.626, 6.388, 6.201], [2.268, 1.09, 9.686], [8.813, 5.569, 10.473], [3.09, 10.022, 8.44], [1.962, 7.761, 3.575], [3.003, 9.06, 5.947], [6.213, 9.804, 6.686], [1.887, 1.574, 1.604], [7.093, 4.951, 7.627], [4.656, 7.231, 8.042], [4.614, 8.077, 2.358]], "Sn": [[6.607, 10.099, 4.572], [1.331, 0.175, 8.057], [3.966, 4.485, 4.144], [10.625, 5.199, 9.642], [0.464, 0.722, 2.616], [9.449, 3.833, 3.652], [3.402, 10.42, 10.412], [0.963, 5.956, 4.355], [5.47, 7.283, 9.976]], "Zn": [[9.2, 8.877, 2.164], [4.194, 2.366, 7.692], [9.523, 10.632, 6.606], [1.244, 4.762, 1.403], [9.298, 2.268, 7.981], [6.421, 3.334, 2.781], [2.128, 4.711, 7.011], [8.368, 7.399, 10.639], [2.843, 5.166, 9.606], [3.743, 0.221, 5.606], [1.532, 2.46, 10.755], [5.789, 9.562, 1.22], [3.801, 1.565, 2.09]]}}, "structure_relaxed_by_dft": {"cubic_cell_side_angstrom": 10.882, "positions_angstrom": {"Ga": [[9.306, 2.601, 0.225], [7.382, 8.624, 7.527], [3.248, 8.332, 7.606], [6.486, 0.533, 7.585], [0.475, 7.574, 7.099], [6.578, 2.508, 5.502], [6.241, 1.676, 10.565], [7.533, 4.577, 9.385], [8.748, 7.937, 4.79]], "In": [[4.119, 8.165, 4.391], [2.779, 7.413, 1.596], [1.031, 9.276, 4.68], [7.974, 0.869, 2.268], [8.933, 5.477, 6.833], [4.688, 4.558, 0.735], [0.673, 8.279, 10.195], [1.099, 2.136, 5.41], [9.171, 10.59, 10.1], [5.221, 5.473, 6.924], [6.481, 6.993, 2.71]], "O": [[10.525, 2.143, 3.849], [4.641, 10.293, 4.118], [1.277, 4.428, 8.694], [9.387, 4.116, 8.357], [10.572, 7.526, 5.113], [4.552, 0.264, 0.92], [4.995, 9.17, 10.212], [9.913, 1.582, 9.629], [5.4, 1.215, 8.994], [8.107, 7.338, 6.398], [5.575, 2.696, 1.061], [10.188, 4.702, 5.346], [5.228, 1.344, 6.353], [5.483, 5.127, 2.631], [5.266, 3.858, 5.594], [4.204, 6.198, 5.168], [8.211, 10.259, 8.169], [7.743, 1.77, 6.844], [4.409, 2.703, 3.416], [3.75, 6.461, 10.826], [10.147, 6.737, 8.239], [7.218, 7.643, 9.026], [9.584, 8.745, 0.246], [1.691, 0.402, 4.27], [3.814, 4.259, 7.996], [0.82, 6.349, 0.119], [9.833, 0.892, 1.268], [8.566, 9.79, 5.105], [1.795, 7.587, 8.491], [2.085, 3.983, 5.112], [10.854, 3.659, 0.216], [2.184, 9.145, 0.49], [10.651, 9.78, 3.02], [7.593, 3.82, 4.4], [0.167, 10.037, 9.275], [7.348, 0.302, 0.278], [2.54, 1.353, 6.788], [2.76, 3.956, 0.3], [0.387, 9.511, 6.712], [6.309, 8.043, 4.527], [8.433, 3.028, 1.971], [5.905, 5.245, 10.057], [7.331, 9.782, 2.578], [10.725, 1.258, 6.922], [7.656, 2.877, 10.124], [6.691, 7.592, 0.733], [10.785, 5.078, 2.829], [8.568, 7.204, 3.109], [6.978, 1.194, 4.094], [2.563, 5.392, 2.84], [1.634, 6.377, 6.194], [2.29, 1.126, 9.613], [8.78, 5.516, 10.481], [3.064, 9.994, 8.394], [1.933, 7.742, 3.551], [2.981, 9.05, 5.908], [6.172, 9.765, 6.667], [1.901, 1.538, 1.561], [7.07, 4.898, 7.592], [4.661, 7.219, 8.006], [4.596, 8.054, 2.334]], "Sn": [[6.579, 10.082, 4.561], [1.317, 0.197, 8.021], [3.957, 4.482, 4.129], [10.593, 5.185, 9.635], [0.485, 0.705, 2.59], [9.424, 3.833, 3.634], [3.426, 10.423, 10.345], [0.966, 5.938, 4.349], [5.459, 7.259, 9.946]], "Zn": [[9.186, 8.813, 2.158], [4.134, 2.343, 7.71], [9.473, 10.614, 6.598], [1.252, 4.734, 1.414], [9.258, 2.259, 7.958], [6.409, 3.314, 2.797], [2.129, 4.69, 6.997], [8.361, 7.357, 10.612], [2.825, 5.2, 9.567], [3.716, 0.245, 5.568], [1.529, 2.469, 10.69], [5.841, 9.558, 1.165], [3.806, 1.562, 2.083]]}}, "run_times": ["r²SCAN response to a field in our DFT code, 4 runs (99 to 103 atoms): 27 to 38 s each on one H100."]}